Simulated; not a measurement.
{"formula": "Mg2AtBr3", "space_group": "P-3m1", "property": "band gap", "method": {"name": "HSE06, without phonons or spin–orbit coupling, but for the values that name the coupling", "program": "dft", "known_error": "We have no test against measurement on compounds of At, and in our tests on ten ionic halides to which it gave 4 to 6 eV, HSE06 was 1.1 to 2.6 eV narrower than the measured band gap."}, "notes": ["The change that spin–orbit coupling makes to the gap is from HSE06 made self-consistent with it.", "The remaining notes are on the crystal's structure and ground state.", "Nearly all the compounds of At from which the hull is built are copies of like elements' compounds, so a missing competing phase is likelier than usual.", "Spin–orbit coupling, left out unless a result names it, is strong in At. In our r²SCAN tests it raised four astatides' formation energies by 0.2 eV per At atom, lowered KAtF₄'s by as much, and narrowed the astatides' gaps by up to 0.9 eV."], "values": {"band_gap_eV": 4.55, "gap_type": "direct", "valence_top_at": "Γ", "conduction_bottom_at": "Γ", "least_direct_gap_eV": 4.55, "band_gap_with_spin_orbit_eV": 3.85, "gap_type_with_spin_orbit": "indirect", "least_direct_gap_with_spin_orbit_eV": 3.89}, "structure": {"cell": {"a": 7.868, "c": 6.655}, "sites": [["Mg", "1a", 0, 0, 0], ["Mg", "3e", 0.5, 0, 0], ["At", "2d", "1/3", "2/3", 0.2856], ["Br", "6i", 0.1669, 0.8331, 0.7818]], "relaxed_in": "r²SCAN+rVV10", "starting_structure": "a guess, made by putting other elements into another crystal's structure, with its cell estimated from like compounds, by learned potentials and a fit to DFT's volumes"}, "ground_state": {"method": "r²SCAN+rVV10", "program": "dft", "energy_above_hull_meV_per_atom": 19, "band_gap_eV": 4.21, "band_gap_with_spin_orbit_eV": 3.57, "magnetic_order": "none"}, "run_times": {"this_property": ["HSE06 single point with band energies (12 atoms, 18 k-points, bands at 3 k-points): 34 s on 16 vCPUs (Intel Xeon).", "HSE06 single point (12 atoms, 18 k-points): 11 s on 16 vCPUs (Intel Xeon).", "HSE06+SOC single point (12 atoms, 18 k-points): 6.0 min on 16 vCPUs (Intel Xeon).", "Together these used 1.8 vCPU-hours."]}}